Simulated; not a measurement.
{"property": "XPS core-level shifts at a defect", "host": "α-quartz SiO₂", "formula": "SiO2", "space_group": "P3_221", "defect": "Zr on a site of Si next to a vacancy of O", "symbol": "Zr_Si–v_O(+2)", "charge": 2, "series": ["Core-level shifts of Zr in α-quartz SiO₂", "Core-level shifts of the host's atoms around a guest on a site of Si next to a vacancy of O in α-quartz SiO₂"], "method": "Every value is calculated by DFT, and not measured, in the plane-wave PAW program VASP 6.6.1. The cell has 144 sites, on a lattice from r²SCAN in our DFT code, with one mean-value k-point, a cutoff of 410 eV and the PAW files O, Si_GW and Zr_sv. The start is the lowest state of this charge in an earlier search of many sites, shapes and spins, in r²SCAN and HSE06. Its relaxation is in the meta-GGA r²SCAN, as a closed shell. That state's bonds, charges and core levels are used to choose at most three atoms, within 5.5 Å of the defect. On that structure, r²SCAN, the screened hybrid HSE06 and the GGA PBEsol give each one's binding energy as the difference of two total energies (ΔSCF), without and with a whole core hole. Its electron leaves the cell, the valence electrons relax, and the atoms and the other core electrons are held. The hole has no spin, and there is no spin–orbit coupling. Such an energy holds a constant of the PAW file, so only its shift is given, from a reference in the same supercell. Our own code aligns each cell with the perfect one by its far atoms' core levels, and takes out the potential of a charged defect's images, as Kumagai and Oba's point charges (Phys. Rev. B 89, 195205) in the crystal's calculated static permittivity. Bader charges are from critic2, with the smooth valence density summed in the whole density's basins, so they can differ from all-electron ones. The warm-ups start from neutral atoms' density, which in a charged cell draws a harmless warning from VASP's mixer (BRMIX).", "definitions": "A positive shift is to a higher binding energy. It's that between two peaks of one sample, with one Fermi level, in the limit of few defects. A defect that moves the Fermi level also moves all the peaks together, which isn't counted. A charged defect's own potential is counted, with no screening by free carriers or by a nearby defect of the other sign. The initial-state part is from the Kohn–Sham core level in the ground state, and the screening part is the rest, which is negative where the electrons screen the hole better than at the reference. The final state is the one that an SCF with a closed shell reached, and there are no satellites, widths or intensities. Few atoms lie beside a dilute defect, so a shift doesn't show that its peak could be seen. A small v is a vacancy.", "lab_check": "This method missed its lab check, whose mark was a mean miss of 25%. On 36 shifts of a host's atom with one or two known bonds changed, r²SCAN's mean miss was 0.63 eV, or 56% of the measured shifts' mean size (59% in HSE06 and 52% in PBEsol). Of the 34 that were measured at 0.3 eV or more, it gave 33 the right sign and 1 almost no shift, but it gave the smaller shift of Si–H in silicon the wrong sign. All are lines of O, C, Si, Ge or As, so no metal's line was checked, and none was measured at a lone defect in a bulk crystal. They are of the same bond at a surface, at an interface or in a film, where its strain, screening and charge differ. Our shift was too large in 13 of the 14 where our defect was charged (mostly O–H), and too small in 15 of the 22 where it was neutral. On 6 shifts between two forms of a guest, mostly in heavily doped or implanted samples, r²SCAN's mean miss was 2.55 eV (89%), with every sign right. Most of that miss is from two shifts in SiO₂ between forms of opposite charge, which it made about 2.5 times too large.", "known_error": "In our tests in r²SCAN, a cell about twice as large moved 35 shifts at 16 charged defects by a mean 0.02 eV (1.5% of their mean size) and at most 0.08, and 12 shifts at 6 neutral ones by a mean 0.04 eV (6%) and at most 0.15, at a deep defect in silicon. A cutoff of 600 eV with harder PAW files for the light elements moved 20 shifts by a mean 0.01 eV (0.7%). Like atoms' core levels in the perfect cells differ by up to 0.04 eV, and mostly by under 0.01, so a shift of under 0.1 eV means little. Searching 61 defects again, with three times the random moves, found a lower state at 7 of their 183 stable charges (4%).", "notes": ["In r²SCAN the core levels of the atoms far from Zr_Si–v_O(+2) scatter by 0.22 eV, so its alignment is less sure, and any error in that moves all its shifts alike."], "lines": [{"line": "Zr 3d", "atom": "Zr2", "which": "the defect's own Zr", "neighbours_in_r²SCAN": "6 O at 1.89 to 2.64 Å", "Bader_charge_in_r²SCAN_e": 2.61, "against": "the line of Zr_Si(0) in the same crystal", "shift_eV": {"r²SCAN": 2.03, "HSE06": 2.05, "PBEsol": 1.96}, "agreement_between_methods": "The three methods agree on the sign. They span 0.09 eV, or 4% of their mean size.", "parts_in_r²SCAN_eV": {"initial_state": 2.16, "screening": -0.13}, "alignment_and_images_included_in_r²SCAN_eV": 1.2, "reference_sites_in_r²SCAN": [{"neighbours": "4 O at 1.93 to 1.94 Å", "Bader_charge_e": 2.63}]}, {"line": "O 1s", "atom": "O9", "which": "the O whose bonds the defect changes most, or one of several such, which is on or near a site of its own, 1.9 Å from the nearest part of the defect", "neighbours_in_r²SCAN": "1 Si at 1.62 Å and 1 Zr at 1.94 Å", "Bader_charge_in_r²SCAN_e": -1.38, "against": "the line of O in the perfect crystal", "shift_eV": {"r²SCAN": 0.36, "HSE06": 0.4, "PBEsol": 0.43}, "agreement_between_methods": "The three methods agree on the sign. They span 0.07 eV, or 18% of their mean size.", "parts_in_r²SCAN_eV": {"initial_state": 1.11, "screening": -0.75}, "alignment_and_images_included_in_r²SCAN_eV": 1.29, "reference_sites_in_r²SCAN": [{"neighbours": "2 Si at 1.61 to 1.62 Å", "Bader_charge_e": -1.62}]}, {"line": "O 1s", "atom": "O7", "which": "of the O at and around the defect, the one with the largest initial-state shift, which is on or near a site of its own, 1.8 Å from the nearest part of the defect", "neighbours_in_r²SCAN": "3 Si at 1.77 to 1.84 Å", "Bader_charge_in_r²SCAN_e": -1.65, "against": "the line of O in the perfect crystal", "shift_eV": {"r²SCAN": 3.41, "HSE06": 3.46, "PBEsol": 3.32}, "agreement_between_methods": "The three methods agree on the sign. They span 0.14 eV, or 4% of their mean size.", "parts_in_r²SCAN_eV": {"initial_state": 3.83, "screening": -0.42}, "alignment_and_images_included_in_r²SCAN_eV": 1.17, "reference_sites_in_r²SCAN": [{"neighbours": "2 Si at 1.61 to 1.62 Å", "Bader_charge_e": -1.62}]}], "structure_in_r²SCAN": {"shape": "One Si lies between the sites, with 4 O at 1.58 to 1.84 Å. One Zr lies between the sites, with 6 O at 1.89 to 2.64 Å. A 2-fold site of O is empty, 3.01 Å from the Si and 3.10 Å from the Zr. A 4-fold site of Si is empty, 4.43 Å from the Si and 1.50 Å from the Zr. A 4-fold site of Si is empty, 1.40 Å from the Si and 4.44 Å from the Zr. Those two atoms are 5.75 Å apart.", "largest_force_eV_per_Å": 0.02, "triplet_above_the_closed_shell_at_this_structure_and_k_point_eV": 5.53, "nearest_and_most_shifted_atoms": {"columns": "atom, x, y and z (Å from the defect's middle), Bader charge (e), and initial-state shift (eV; O 1s, Si 2p and Zr 3d) from its own site in the perfect crystal, or for one of the defect's own atoms from its reference", "rows": ["Si1 -1.518 1.703 -1.774 +3.21 +2.24", "Zr2 1.059 -2.315 1.433 +2.61 +2.16", "O3 -1.932 2.334 -0.386 -1.61 +1.76", "O4 -1.894 0.171 -1.890 -1.60 +1.70", "O5 0.012 1.917 -2.180 -1.60 +1.80", "O6 2.390 -0.896 1.612 -1.40 +0.93", "O7 -2.422 2.711 -3.018 -1.65 +3.83", "O8 -0.425 -1.437 2.201 -1.40 +1.00", "O9 0.812 -2.161 -0.489 -1.38 +1.11", "O10 2.536 -3.775 0.327 -1.61 +2.22", "O11 2.631 -2.689 3.341 -1.61 +2.32", "O12 -0.168 -4.647 1.609 -1.62 +2.15", "Si13 1.838 -3.239 -1.117 +3.21 +1.29", "Si14 3.403 -1.288 2.802 +3.21 +1.23", "Si15 0.804 3.253 -2.667 +3.23 +1.35", "Si16 -1.688 -1.134 -2.858 +3.23 +1.25", "Si17 -4.100 3.103 -2.615 +3.22 +2.10", "Si18 -1.559 3.332 -4.435 +3.21 +2.20", "O19 -2.326 4.618 -4.994 -1.61 +1.87"]}, "references": {"Zr_Si(0)": "One Zr lies on a 4-fold site of Si, with 4 O at 1.93 to 1.94 Å."}, "primitive_cell_Å": ["4.9192 0.0000 0.0000", "-2.4596 4.2602 0.0000", "0.0000 0.0000 5.4160"], "supercell_matrix": [[-2, 1, 0], [-2, -3, 0], [2, 1, 2]], "nearest_image_Å": 13}, "run_times": ["r²SCAN relaxation in VASP, with core levels and a triplet's single point, 2 runs (143 to 144 atoms): 916 to 1,239 s each on 16 vCPUs (AMD EPYC, Intel Xeon).", "r²SCAN relaxation of the perfect cell in VASP, with core levels and Bader charges (144 atoms): 271 s on 16 vCPUs (Intel Xeon).", "r²SCAN single point in VASP, and its Bader charges in critic2, 3 runs (143 to 144 atoms): 190 to 236 s each on 16 vCPUs (AMD EPYC, Intel Xeon).", "r²SCAN single points without a core hole and with each, in VASP, from a semilocal warm-up, 3 runs (143 to 144 atoms): 248 to 621 s each on 16 vCPUs (AMD EPYC).", "HSE06 single point without a core hole, in VASP, from a semilocal warm-up, 3 runs (143 to 144 atoms): 608 to 883 s each on 16 vCPUs (AMD EPYC).", "HSE06 single point with a core hole, in VASP, from a semilocal warm-up, 5 runs (143 to 144 atoms): 589 to 1,160 s each on 16 vCPUs (AMD EPYC).", "PBEsol single points without a core hole and with each, in VASP, from a semilocal warm-up, 3 runs (143 to 144 atoms): 157 to 500 s each on 16 vCPUs (AMD EPYC).", "PBEsol single point without a core hole, in VASP, from a semilocal warm-up (144 atoms): 74 s on 16 vCPUs (Intel Xeon)."]}